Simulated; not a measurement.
{"formula": "ZrO2", "space_group": "P2_1/c", "property": "the elastic constants, and the bulk, shear and Young's moduli, in a hybrid", "method": {"name": "small strains in a hybrid, starting from the crystal as relaxed in r²SCANh", "program": "dft", "run_in": "r²SCANh", "as_run": ["The DFT code strained the relaxed crystal in r²SCANh. Its stresses are corrected for a coarse k-mesh by runs of r²SCAN."], "by_quantity": ["bulk modulus: r²SCANh, Hill's mean"], "in_general": "The crystal is strained slightly along each independent direction, in the hybrid that relaxed it and its own magnetic order. Each cell's atoms are relaxed on a coarse k-mesh, and r²SCAN's change of stress on a fine one corrects for that, except in a magnetic or correlated insulator, or where a strain nearly closes r²SCAN's gap. The moduli are Hill's means at 0 K. The DFT code relaxes the crystal and each strained cell's atoms, and gives the stresses. Our own scripts combine them and fit the constants."}, "notes": ["The DFT code strained the relaxed crystal in r²SCANh. Its stresses are corrected for a coarse k-mesh by runs of r²SCAN."], "structure": {"cell": {"a": 5.145, "b": 5.212, "c": 5.318, "beta": 99.37}, "sites": [["Zr", "4e", 0.2241, 0.0419, 0.2903], ["O", "4e", 0.05, 0.7428, 0.5222], ["O", "4e", 0.4311, 0.1673, 0.6549]], "relaxed_in": "r²SCANh", "starting_structure": "a measured one from the Crystallography Open Database"}, "values": {"bulk_modulus_in_GPa": 194, "shear_modulus_in_GPa": 94, "Young's_modulus_in_GPa": 244}, "notes_on_the_results": {"notes": ["Elastic constants in GPa (atoms relaxed under strains of about 1%, x along a and y in the plane of a and b): C₁₁ = 329, C₁₂ = 181, C₁₃ = 88.9, C₂₂ = 409, C₂₃ = 171, C₃₃ = 256, C₄₄ = 90.1, C₅₅ = 91.6, C₆₆ = 133, C₁₅ = 49.0, C₂₅ = −6.2, C₃₅ = 9.9, C₄₆ = −10.4.", "A polycrystal, by Hill's mean: bulk modulus 194 GPa, shear modulus 94.4 GPa, Young's modulus 244 GPa, Poisson's ratio 0.29.", "Held at the hybrid's lattice and not its own, and with its atoms relaxed, r²SCAN gives a bulk modulus of 185 GPa and a shear modulus of 91.4 GPa."]}, "run_times": {"this_calculation": ["r²SCAN relaxation in a fixed cell for the elastic constants, 9 runs (12 atoms, 126 k-points): from 11 s (6 steps) to 47 s (7 steps) on 16 vCPUs, summing to 3.9 min.", "r²SCANh relaxation in a fixed cell for the elastic constants, 8 runs (12 atoms, 3×3×3 k-mesh): from 50 s to 2.5 min (both of those: 4 steps) on 16 vCPUs, summing to 11 min.", "r²SCAN single point for the elastic constants, 16 runs (12 atoms): from 2 s (3×3×3 k-mesh) to 15 s (126 k-points) on 4 vCPUs, summing to 1.7 min.", "Together these used 4.1 vCPU-hours."]}}